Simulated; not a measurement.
{"formula": "KCaBiCl6", "space_group": "P-31c", "property": "refractive index and optical absorption", "method": {"name": "r²SCAN+rVV10 by independent particles, moved to HSE06's gap, without excitons, local fields, phonons or spin–orbit coupling", "program": "dft", "known_error": "In our tests on 54 crystals with direct gaps over 1.2 eV, it missed the refractive index measured below the gap by 3% on average, while Abbe numbers were about a quarter too high, and absorption near the edge was often only half the measured."}, "notes": ["The onsets share the error of HSE06's gap. In our tests on 56 compounds of Tl, Pb or Bi, HSE06 without spin–orbit coupling missed the measured gap by 0.5 eV on average, and was usually too wide.", "The remaining notes are on the crystal's structure and ground state.", "Without spin–orbit coupling, the gap in r²SCAN+rVV10 of a compound of Pb, Bi or Po can be far wider than the real one, as it is in PbTe and Bi₂Te₃.", "With spin–orbit coupling a gap in r²SCAN+rVV10 is usually too narrow, so it needn't be nearer the real one than the gap without."], "caution": "Some of these results are doubtful; see the notes after them.", "values": {"refractive_index_at_long_wavelengths": 1.79, "electronic_permittivity": 3.21, "refractive_index_at_589_nm": 1.84, "refractive_index_at_589_nm_by_polarisation": {"across c": 1.85, "along c": 1.82}, "birefringence_at_long_wavelengths": 0.03, "birefringence_at_589_nm": 0.033, "abbe_number": 24, "onset_of_direct_absorption_at_1_per_μm_eV": 5.3, "onset_above_band_gap_eV": 0.09, "onset_of_direct_absorption_at_10_per_μm_eV": 5.33, "direct_absorption_at_589_nm_per_μm": 0, "efficiency_of_an_ideal_solar_cell_0.5_μm_thick_by_direct_absorption_percent": 0.0}, "structure": {"cell": {"a": 7.09, "c": 12.901}, "sites": [["K", "2b", 0, 0, 0], ["Ca", "2c", "1/3", "2/3", 0.25], ["Bi", "2d", "2/3", "1/3", 0.25], ["Cl", "12i", 0.0012, 0.3663, 0.6316]], "relaxed_in": "r²SCAN+rVV10", "starting_structure": "a calculated one from the Alexandria database"}, "ground_state": {"method": "r²SCAN+rVV10", "program": "dft", "energy_above_hull_meV_per_atom": 21, "magnetic_order": "none"}, "notes_on_the_results": {"notes": ["Every transition is moved up by 0.56 eV, which makes the least direct gap 5.30 eV, as in HSE06. The band gap in HSE06 is 5.21 eV, and without phonons nothing is absorbed between the two.", "The transition across r²SCAN+rVV10's least direct gap, at Γ, is allowed: its Kane energy 2|p|²/m is 1.32 eV, as a mean over polarisations (0.00 across c and 4.0 along c).", "The polarisations' onsets lie close together: their spread, from where one reaches 1 per μm to where all do, is 0.02 eV.", "Up to 12 eV, the mean ε₂, smoothed by 0.1 eV, has 5 peaks, of which the lowest in energy and the most prominent are 7.8 at 5.5 eV, 7.3 at 6.8 eV, 2.8 at 8.5 eV and 3.2 at 10.3 eV.", "Spin–orbit coupling, which is left out, narrows the least direct gap by 1.24 eV, and may move the onsets by as much."]}, "run_times": {"this_property": ["HSE06 single point with band energies (18 atoms, 12 k-points, bands at 3 k-points): 47 s on 16 vCPUs (AMD EPYC).", "r²SCAN+rVV10 single point with independent-particle optics (18 atoms, 48 k-points, 184 bands, k·p interpolation between the k-points): 1.8 min on 4 vCPUs (Intel Xeon).", "r²SCAN+rVV10 single point with independent-particle optics (18 atoms, 48 k-points, 1 k-point for the optics, 64 empty bands): 88 s on 4 vCPUs (Intel Xeon).", "Together these used 25 vCPU-minutes."]}}